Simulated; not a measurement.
{"formula": "Sr2CuUO6", "space_group": "C2/m", "property": "band gap", "method": {"name": "HSE06, without phonons or spin–orbit coupling, but for the values that name the coupling", "program": "dft", "known_error": "In our tests on nine magnetic oxides of copper, HSE06's gap was always wider than the measured one, by 1.4 eV on average."}, "notes": ["Whether the gap is direct is judged in the zone of the magnetic cell, which is twice as large as the crystal's primitive cell and folds its bands.", "Excitations within a partly filled d shell can absorb light far below this gap.", "That is with the moments along c, and is only an estimate, since a magnet's band edges may be other states in the two methods.", "The remaining notes are on the crystal's structure and ground state.", "r²SCAN can choose the wrong magnetic order, or give one to a crystal that really has none."], "structure": {"cell": {"a": 10.317, "b": 5.597, "c": 5.697, "beta": 121.17}, "sites": [["Sr", "4i", 0.2563, 0, 0.782], ["Cu", "2a", 0, 0, 0], ["U", "2d", 0, 0.5, 0.5], ["O", "4i", 0.2793, 0, 0.3706], ["O", "8j", 0.0496, 0.2425, 0.8089]], "relaxed_in": "r²SCAN", "starting_structure": "a calculated one from the Alexandria database"}, "values": {"band_gap_eV": 3.25, "gap_type": "direct", "least_direct_gap_eV": 3.25, "band_gap_with_spin_orbit_eV": 3.12, "sizes_of_the_largest_moments_within_atomic_spheres_μB": {"Cu": 0.74}}, "ground_state": {"method": "r²SCAN", "program": "dft", "energy_above_hull_meV_per_atom": 50, "band_gap_eV": 1.39, "band_gap_with_spin_orbit_eV": 1.26, "magnetic_order": "antiferromagnetic"}, "notes_on_the_results": {"notes": ["The gap with spin–orbit coupling is HSE06's, less the 0.13 eV that the coupling takes from the gap in r²SCAN on this structure."]}, "run_times": {"this_property": ["HSE06 single point with band energies (20 atoms, 24 k-points, bands at 7 k-points, spin-polarised): 6.0 min on 16 vCPUs (Intel Xeon)."]}}